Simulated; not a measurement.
{"formula": "BaMoO4Cl", "space_group": "C2/m", "property": "refractive index and optical absorption", "method": {"name": "r²SCAN+rVV10 by independent particles, moved to HSE06's gap, without excitons, local fields, phonons or spin–orbit coupling", "program": "dft", "known_error": "In our tests on 54 crystals with direct gaps over 1.2 eV, it missed the refractive index measured below the gap by 3% on average, while Abbe numbers were about a quarter too high, and absorption near the edge was often only half the measured."}, "notes": ["The onsets share the error of HSE06's gap. In our tests on 35 oxides of early transition metals to which it gave over 4 eV, HSE06's gap was always wider than the measured one, mostly an edge of absorption, by 1.0 eV on average.", "Coordinates of k are in the reciprocal axes of the conventional cell.", "The remaining notes are on the crystal's structure and ground state.", "The gap in r²SCAN+rVV10 is typically 20 to 30% too narrow, by our tests."], "caution": "The crystal's structure or ground state is in some doubt; see the notes after the results.", "structure": {"cell": {"a": 13.355, "b": 6.149, "c": 7.018, "beta": 113.51}, "sites": [["Ba", "4i", 0.1703, 0, 0.2467], ["Mo", "4i", 0.154, 0, 0.7347], ["O", "4i", -0.0434, 0, 0.1853], ["O", "4i", 0.2705, 0, 0.9675], ["O", "8j", 0.1589, 0.2267, 0.5821], ["Cl", "4i", 0.4716, 0, 0.8441]], "relaxed_in": "r²SCAN+rVV10", "starting_structure": "a calculated one from the Alexandria database"}, "values": {"refractive_index_at_long_wavelengths": 1.86, "electronic_permittivity": 3.46, "refractive_index_at_589_nm": 1.89, "refractive_index_at_589_nm_by_polarisation": {"along b": 1.82, "at 13° from a": 1.84, "at 10° from c": 2.01}, "birefringence_at_long_wavelengths": 0.172, "birefringence_at_589_nm": 0.185, "abbe_number": 35, "onset_of_direct_absorption_at_1_per_μm_eV": 4.27, "onset_above_band_gap_eV": 0.23, "onset_of_direct_absorption_at_10_per_μm_eV": 6.26, "direct_absorption_at_589_nm_per_μm": 0, "efficiency_of_an_ideal_solar_cell_0.5_μm_thick_by_direct_absorption_percent": 0.0}, "ground_state": {"method": "r²SCAN+rVV10", "program": "dft", "energy_above_hull_meV_per_atom": 128, "magnetic_order": "none"}, "notes_on_the_results": {"notes": ["Every transition is moved up by 1.37 eV, which makes the least direct gap 4.16 eV, as in HSE06. The band gap in HSE06 is 4.04 eV, and without phonons nothing is absorbed between the two.", "The transition across r²SCAN+rVV10's least direct gap, at the zone-boundary point k = (1, 0, 0), is forbidden or nearly so: its Kane energy 2|p|²/m is under 0.01 eV. The first transition at that point whose mean Kane energy is 1 eV or more lies 2.08 eV higher.", "Some polarisation reaches 1 per μm at 4.23 eV, and at 4.35 eV all of them do, a spread of 0.12 eV. The first polarisation lies along b and the last at 7° from a, 90° apart.", "Up to 11 eV, the mean ε₂, smoothed by 0.1 eV, has peaks of 0.55 at 4.6 eV, 5.5 at 6.8 eV and 10 at 9.6 eV.", "The remaining notes are on the crystal's structure and ground state.", "The crystal's relaxation moved far from the starting structure."]}, "run_times": {"this_property": ["HSE06 single point with band energies (14 atoms, 48 k-points, bands at 7 k-points): 21 s on 16 vCPUs (Intel Xeon).", "r²SCAN+rVV10 single point with independent-particle optics (14 atoms, 60 k-points, 127 bands, k·p interpolation between the k-points): 66 s on 4 vCPUs (Intel Xeon).", "r²SCAN+rVV10 single point with independent-particle optics (14 atoms, 60 k-points, 1 k-point for the optics, 46 empty bands): 41 s on 4 vCPUs (Intel Xeon).", "Together these used 13 vCPU-minutes."]}}